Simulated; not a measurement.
{"formula": "AgCuP2S6", "space_group": "C2/c", "property": "band gap under pressure", "method": {"name": "r²SCAN, from cells of slightly less and more volume with the shape and atoms relaxed, at 0 K", "program": "dft", "known_error": "In our tests of r²SCAN on nine mostly stiff crystals without moments, the gap's dE/d ln V was on average 1.0 eV from the measured one and its dE/dP 7 meV per GPa, though a soft crystal's error per GPa can be many times that."}, "notes": ["The remaining notes are on the crystal's structure and ground state.", "r²SCAN puts Cu's and Ag's filled d levels too high, so such a compound's gap is typically 0.6 to 1.1 eV too narrow, and can close."], "caution": "Some of these results are doubtful; see the notes after them.", "structure": {"cell": {"a": 12.747, "b": 12.414, "c": 5.905, "beta": 115.13}, "sites": [["Ag", "4e", 0, 0.2216, 0.25], ["Cu", "4e", 0, 0.7763, 0.25], ["P", "8f", 0.2232, 0.4172, 0.2381], ["S", "8f", 0.1054, 0.0808, 0.6302], ["S", "8f", 0.1512, 0.2711, 0.1089], ["S", "8f", 0.149, 0.4473, 0.5004]], "relaxed_in": "r²SCAN", "starting_structure": "a calculated one from the Alexandria database"}, "values": {"gap_slope_with_pressure_meV_per_GPa": -0.7, "gap_slope_with_log_volume_eV": 0.02, "least_direct_gap_slope_with_log_volume_eV": 0.28, "hydrostatic_bulk_modulus_GPa": 32.4}, "ground_state": {"method": "r²SCAN", "program": "dft", "energy_above_hull_meV_per_atom": 88, "band_gap_eV": 1.88, "magnetic_order": "none"}, "notes_on_the_results": {"notes": ["With 2% less and more volume (steps of 0.02 in ln V), and the shape and atoms relaxed, the pressure changes by +0.68 and −0.62 GPa, which is a bulk modulus of 32.4 GPa. Each 1% of volume changes a by 0.33%, b by 0.59% and c by 0.18%, and the angles too.", "The r²SCAN gap changes by +1 meV when squeezed and by +2 meV when stretched, so dE/d ln V is 0.02 eV and dE/dP is −0.7 meV per GPa. The two sides differ, so that slope is rough.", "The least direct gap changes by −5 meV when squeezed and by +6 meV when stretched, so its dE/d ln V is 0.28 eV and its dE/dP is −8.5 meV per GPa.", "A small strain leads to a lower energy, so the structure may be unstable, and these results are for it with its symmetry kept.", "A slope of under 1 eV in the volume is within the method's error, so even its sign is unsure."]}, "run_times": {"this_property": ["r²SCAN relaxation in a fixed cell, 7 runs (20 atoms, 90 k-points): from 17 s (7 steps) to 58 s (8 steps) on 16 vCPUs, summing to 4.6 min.", "r²SCAN single point with band energies, 3 runs (20 atoms, 24 k-points, bands at 55 k-points): 6 to 22 s each on 16 vCPUs, summing to 40 s.", "Together these used 84 vCPU-minutes."]}}